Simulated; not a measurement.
{"series": "on several surfaces: first TiCl₄ dissociates at its bond to Cl; then the fragment gives Cl to the face; and in this step the fragment gives Cl to the face", "what_changes": "the surface", "about": "These values are gathered from the members' own records, and the series may have further members that aren't given here. A pair of members is compared in the methods that have both. The methods disagree on it if two put it in opposite orders, each by more than any stated margin, and it's otherwise too close to tell if one is within that margin. Signs are counted likewise. A percentage is null where the mean size is within the margin. Agreement between methods doesn't show that they're right.", "quantities": [{"quantity": "the barrier from the lowest earlier minimum on the surface to the saddle, in eV", "methods_and_checks": [{"for": ["bare Co(0001)"], "about": "Plane-wave PAW DFT on slabs in the DFT code, with no zero-point terms. A learned potential proposed the structures, r²SCAN+rVV10 converged them, and any other method is a single point on those. This sort of step hasn't been checked against measurements. Where 17 of our saddles' energies from the gas were set against experiments, mostly for small molecules on silicon and metals, r²SCAN+rVV10 was off by 0.38 eV on average (70% of their mean size), and too low in 16. On the same structures the error was 0.30 eV (55%) in rev-vdW-DF2, 0.28 eV (51%) in RPBE. The methods' agreement is therefore also counted without them."}, {"for": ["bare Mo(110)", "bare Ru(0001)", "bare W(110)"], "about": "Plane-wave PAW DFT on slabs in the DFT code, with no zero-point terms. A learned potential proposed the structures, r²SCAN+rVV10 converged them, and any other method is a single point on those. This sort of step hasn't been checked against measurements. Where 17 of our saddles' energies from the gas were set against experiments, mostly for small molecules on silicon and metals, r²SCAN+rVV10 was off by 0.38 eV on average (70% of their mean size), and too low in 16. On the same structures the error was 0.30 eV (55%) in rev-vdW-DF2, 0.28 eV (51%) in RPBE. RPBE has no dispersion term, so can put a state that dispersion binds, as it does a large adsorbed molecule, far too high. The methods' agreement is therefore also counted without it."}], "members": [{"member": "bare Co(0001)", "note": "Its value was withheld."}, {"member": "bare Mo(110)", "note": "Its own record lists a doubt.", "r²SCAN+rVV10": 0.42, "rev-vdW-DF2": 0.39, "RPBE": 0.51}, {"member": "bare Ru(0001)", "r²SCAN+rVV10": 0.73, "rev-vdW-DF2": 0.69, "RPBE": 0.77}, {"member": "bare W(110)", "r²SCAN+rVV10": 0.7, "rev-vdW-DF2": 0.69, "RPBE": 0.77}], "agreement": {"margin": 0.03, "all methods but RPBE": {"on_each_member's_sign": {"agree": 3, "disagree": 0}, "on_each_pair's_order": {"agree": 2, "disagree": 0, "too_close_to_tell": 1}}, "all methods": {"on_each_member's_sign": {"agree": 3, "disagree": 0}, "on_each_pair's_order": {"agree": 2, "disagree": 0, "too_close_to_tell": 1}}, "rev-vdW-DF2 against r²SCAN+rVV10": {"on_each_member's_sign": {"agree": 3, "disagree": 0}, "on_each_pair's_order": {"agree": 2, "disagree": 0, "too_close_to_tell": 1}, "mean_difference": -0.0267, "mean_absolute_difference_as_percent_of_the_mean_size": 4.3, "mean_absolute_difference_in_changes_between_members_as_percent_of_their_mean_size": 9.7}, "RPBE against r²SCAN+rVV10": {"on_each_member's_sign": {"agree": 3, "disagree": 0}, "on_each_pair's_order": {"agree": 2, "disagree": 0, "too_close_to_tell": 1}, "mean_difference": 0.0667, "mean_absolute_difference_as_percent_of_the_mean_size": 10.8, "mean_absolute_difference_in_changes_between_members_as_percent_of_their_mean_size": 16.1}}}, {"quantity": "the largest rise on the whole way from the reactants to the products, any desorption included, in eV", "methods_and_checks": [{"for": ["bare Co(0001)"], "about": "Plane-wave PAW DFT on slabs in the DFT code, with no zero-point terms. A learned potential proposed the structures, r²SCAN+rVV10 converged them, and any other method is a single point on those. This sort of step hasn't been checked against measurements. Where 17 of our saddles' energies from the gas were set against experiments, mostly for small molecules on silicon and metals, r²SCAN+rVV10 was off by 0.38 eV on average (70% of their mean size), and too low in 16. On the same structures the error was 0.30 eV (55%) in rev-vdW-DF2, 0.28 eV (51%) in RPBE. The methods' agreement is therefore also counted without them."}, {"for": ["bare Mo(110)", "bare Ru(0001)", "bare W(110)"], "about": "Plane-wave PAW DFT on slabs in the DFT code, with no zero-point terms. A learned potential proposed the structures, r²SCAN+rVV10 converged them, and any other method is a single point on those. This sort of step hasn't been checked against measurements. Where 17 of our saddles' energies from the gas were set against experiments, mostly for small molecules on silicon and metals, r²SCAN+rVV10 was off by 0.38 eV on average (70% of their mean size), and too low in 16. On the same structures the error was 0.30 eV (55%) in rev-vdW-DF2, 0.28 eV (51%) in RPBE. RPBE has no dispersion term, so can put a state that dispersion binds, as it does a large adsorbed molecule, far too high. The methods' agreement is therefore also counted without it."}], "members": [{"member": "bare Co(0001)", "note": "Its value was withheld."}, {"member": "bare Mo(110)", "note": "Its own record lists a doubt.", "r²SCAN+rVV10": 0.42, "rev-vdW-DF2": 0.39, "RPBE": 0.51}, {"member": "bare Ru(0001)", "r²SCAN+rVV10": 0.73, "rev-vdW-DF2": 0.69, "RPBE": 0.77}, {"member": "bare W(110)", "r²SCAN+rVV10": 0.7, "rev-vdW-DF2": 0.69, "RPBE": 0.77}], "agreement": {"margin": 0.03, "all methods but RPBE": {"on_each_member's_sign": {"agree": 3, "disagree": 0}, "on_each_pair's_order": {"agree": 2, "disagree": 0, "too_close_to_tell": 1}}, "all methods": {"on_each_member's_sign": {"agree": 3, "disagree": 0}, "on_each_pair's_order": {"agree": 2, "disagree": 0, "too_close_to_tell": 1}}, "rev-vdW-DF2 against r²SCAN+rVV10": {"on_each_member's_sign": {"agree": 3, "disagree": 0}, "on_each_pair's_order": {"agree": 2, "disagree": 0, "too_close_to_tell": 1}, "mean_difference": -0.0267, "mean_absolute_difference_as_percent_of_the_mean_size": 4.3, "mean_absolute_difference_in_changes_between_members_as_percent_of_their_mean_size": 9.7}, "RPBE against r²SCAN+rVV10": {"on_each_member's_sign": {"agree": 3, "disagree": 0}, "on_each_pair's_order": {"agree": 2, "disagree": 0, "too_close_to_tell": 1}, "mean_difference": 0.0667, "mean_absolute_difference_as_percent_of_the_mean_size": 10.8, "mean_absolute_difference_in_changes_between_members_as_percent_of_their_mean_size": 16.1}}}, {"quantity": "the reaction energy, in eV", "methods_and_checks": [{"for": ["bare Co(0001)"], "about": "Plane-wave PAW DFT on slabs in the DFT code, with no zero-point terms. A learned potential proposed the structures, r²SCAN+rVV10 converged them, and any other method is a single point on those. This sort of step hasn't been checked against measurements. Where 17 of our saddles' energies from the gas were set against experiments, mostly for small molecules on silicon and metals, r²SCAN+rVV10 was off by 0.38 eV on average (70% of their mean size), and too low in 16. On the same structures the error was 0.30 eV (55%) in rev-vdW-DF2, 0.28 eV (51%) in RPBE. The methods' agreement is therefore also counted without them."}, {"for": ["bare Mo(110)", "bare Ru(0001)", "bare W(110)"], "about": "Plane-wave PAW DFT on slabs in the DFT code, with no zero-point terms. A learned potential proposed the structures, r²SCAN+rVV10 converged them, and any other method is a single point on those. This sort of step hasn't been checked against measurements. Where 17 of our saddles' energies from the gas were set against experiments, mostly for small molecules on silicon and metals, r²SCAN+rVV10 was off by 0.38 eV on average (70% of their mean size), and too low in 16. On the same structures the error was 0.30 eV (55%) in rev-vdW-DF2, 0.28 eV (51%) in RPBE. RPBE has no dispersion term, so can put a state that dispersion binds, as it does a large adsorbed molecule, far too high. The methods' agreement is therefore also counted without it."}], "members": [{"member": "bare Co(0001)", "r²SCAN+rVV10": 0.62, "rev-vdW-DF2": 0.55, "RPBE": 0.4}, {"member": "bare Mo(110)", "note": "Its own record lists a doubt.", "r²SCAN+rVV10": 0.31, "rev-vdW-DF2": 0.31, "RPBE": 0.45}, {"member": "bare Ru(0001)", "r²SCAN+rVV10": 0.64, "rev-vdW-DF2": 0.59, "RPBE": 0.41}, {"member": "bare W(110)", "r²SCAN+rVV10": 0.47, "rev-vdW-DF2": 0.52, "RPBE": 0.59}], "agreement": {"margin": 0.03, "rev-vdW-DF2 against r²SCAN+rVV10": {"on_each_member's_sign": {"agree": 4, "disagree": 0}, "on_each_pair's_order": {"agree": 4, "disagree": 0, "too_close_to_tell": 2}, "mean_difference": -0.0175, "mean_absolute_difference_as_percent_of_the_mean_size": 8.3, "mean_absolute_difference_in_changes_between_members_as_percent_of_their_mean_size": 36.0}, "RPBE against r²SCAN+rVV10": {"on_each_member's_sign": {"agree": 4, "disagree": 0}, "on_each_pair's_order": {"agree": 1, "disagree": 4, "too_close_to_tell": 1}, "mean_difference": -0.0475, "mean_absolute_difference_as_percent_of_the_mean_size": 34.8, "mean_absolute_difference_in_changes_between_members_as_percent_of_their_mean_size": 127.2}}}]}